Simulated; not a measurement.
{"formula": "HfS2", "space_group": "P-3m1", "property": "band gap under pressure", "method": {"name": "r²SCAN+rVV10, from cells of slightly less and more volume with the shape and atoms relaxed, at 0 K", "program": "dft", "known_error": "In our tests of r²SCAN on nine mostly stiff crystals without moments, the gap's dE/d ln V was on average 1.0 eV from the measured one and its dE/dP 7 meV per GPa, though a soft crystal's error per GPa can be many times that."}, "notes": ["Its molecules, chains or layers are only weakly bound to one another, so the modulus, and any slope per GPa, is rough.", "The slopes leave out spin–orbit coupling, which can change them.", "The remaining notes are on the crystal's structure and ground state.", "The gap in r²SCAN+rVV10 is typically 20 to 30% too narrow, by our tests."], "caution": "The crystal's structure or ground state is in some doubt; see the notes after the results.", "values": {"gap_slope_with_pressure_meV_per_GPa": -145, "gap_slope_with_log_volume_eV": 4.27, "least_direct_gap_slope_with_log_volume_eV": 2.0, "hydrostatic_bulk_modulus_GPa": 29.6}, "measured": ["Measured: bulk modulus 31.9 GPa."], "structure": {"cell": {"a": 3.63, "c": 5.879}, "sites": [["Hf", "1a", 0, 0, 0], ["S", "2d", "1/3", "2/3", 0.2446]], "relaxed_in": "r²SCAN+rVV10", "starting_structure": "a calculated one from the Materials Project"}, "ground_state": {"method": "r²SCAN+rVV10", "program": "dft", "energy_above_hull_meV_per_atom": 0, "band_gap_eV": 1.33, "band_gap_with_spin_orbit_eV": 1.32, "magnetic_order": "none"}, "notes_on_the_results": {"notes": ["With 2% less and more volume (steps of 0.02 in ln V), and the shape and atoms relaxed, the pressure changes by +0.66 and −0.52 GPa, which is a bulk modulus of 29.6 GPa. Each 1% of volume changes a by 0.12% and c by 0.75%.", "The r²SCAN+rVV10 gap changes by −88 meV when squeezed and by +83 meV when stretched, so dE/d ln V is 4.27 eV and dE/dP is −144.5 meV per GPa.", "The least direct gap changes by −41 meV when squeezed and by +39 meV when stretched, so its dE/d ln V is 2.00 eV and its dE/dP is −67.5 meV per GPa.", "The remaining notes are on the crystal's structure and ground state.", "Only estimates put some other structures of this formula higher, so one may still be lower. They rest on stored DFT results in the DFT code's r²SCAN, shifted by a fit to the scale of the DFT code's r²SCAN+rVV10. Only the shift depends on structures that a learned potential relaxed."]}, "run_times": {"this_property": ["r²SCAN+rVV10 relaxation in a fixed cell, 5 runs (3 atoms, 700 k-points): from 8 s (3 steps) to 24 s (4 steps) on 4 vCPUs (AMD EPYC), summing to 78 s.", "r²SCAN+rVV10 single point with band energies, 3 runs (3 atoms, 196 k-points): from 3 s (bands at 66 k-points) to 4 s (bands at 67 k-points) on 4 vCPUs (AMD EPYC), summing to 11 s.", "Together these used 5.9 vCPU-minutes."]}}